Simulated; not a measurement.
{"formula": "LiLaBi", "space_group": "P6_3/mmc", "property": "relaxed structure and formation energy", "method": {"name": "r²SCAN+rVV10", "program": "dft", "known_error": "On compounds with a large volume per atom in our tests, it missed measured formation enthalpies by 0.06 eV per atom and volumes by 1.7% on average. Its competing phases and elements may have used any of our builds. Put on one zero, their energies agreed within 0.13 meV per atom in nine of ten, but about one magnetic run in fifty ended in another state."}, "notes": ["A learned potential took the relaxation's first steps, and DFT finished it. No distortion of lower symmetry was looked for, except any that an order of spins or orbitals brings, so the crystal may be unstable against one.", "The values with spin–orbit coupling rest on a further run, with no atom moved. All the others leave it out. In our tests on four compounds of Pb, formation energies lay 0.12 eV per atom below measured enthalpies on average without the coupling, and 0.03 below with it.", "The hull is built from a list of measured and predicted phases of these elements, in the same method. Most of those were relaxed by a learned potential and then loosely by DFT, which in a few left the potential's cell as it was.", "Without spin–orbit coupling, which lowers free atoms of Tl, Pb, Bi and Po, the cohesive energy is too high.", "The states at the Fermi level are averaged over about 0.1 eV."], "caution": "Some of these results are doubtful; see the notes after them.", "values": {"formation_energy_eV_per_atom": -0.902, "energy_above_hull_meV_per_atom": 0, "cohesive_energy_eV_per_atom": 3.7, "band_gap_eV": 0.0, "states_at_fermi_level_per_eV_per_atom": 0.65, "unenhanced_sommerfeld_coefficient_mJ_per_K2_per_mol_of_atoms": 1.54, "density_g_per_cm3": 7.3, "volume_Å3_per_atom": 26.91, "magnetic_order": "none", "list_of_orders": [{"order": "parallel spins", "energy_meV_per_magnetic_atom": 0}, {"order": "no moments", "energy_meV_per_magnetic_atom": 4.2}], "formation_energy_with_spin_orbit_eV_per_atom": -0.881, "band_gap_with_spin_orbit_eV": 0.0, "states_at_fermi_level_with_spin_orbit_per_eV_per_atom": 0.65, "dimensions_of_bonding": 3, "is_polar": false, "nearest_neighbours_Å": {"Li–Bi": 2.78, "Li–La": 3.43}, "neighbours": {"Li": "3 Bi at 2.78 Å and 6 La at 3.43 Å", "La": "6 Li at 3.43 Å, 6 Bi at 3.43 Å and 2 La at 4.02 Å", "Bi": "3 Li at 2.78 Å and 6 La at 3.43 Å"}, "lowest_mixture_of_other_formulas": [{"formula": "Li3LaBi2", "space_group": "P-3m1", "share_of_atoms": 0.667, "formation_energy_eV_per_atom": -0.88, "structure_is_from": "the Materials Project"}, {"formula": "La2Bi", "space_group": "I4/mmm", "share_of_atoms": 0.333, "formation_energy_eV_per_atom": -0.93, "structure_is_from": "the Materials Project"}], "energy_above_that_mixture_meV_per_atom": -5}, "structure": {"cell": {"a": 4.816, "c": 8.036}, "sites": [["Li", "2c", "1/3", "2/3", 0.25], ["La", "2a", 0, 0, 0], ["Bi", "2d", "1/3", "2/3", 0.75]], "relaxed_in": "r²SCAN+rVV10", "before_relaxation": {"source": "a calculated one from the Alexandria database", "space_group": "P6_3/mmc", "cell": {"a": 4.888, "c": 7.93}, "sites": [["Li", "2c", "1/3", "2/3", 0.25], ["La", "2a", 0, 0, 0], ["Bi", "2d", "1/3", "2/3", 0.75]]}}, "notes_on_the_results": {"notes": ["The formation energy is relative to bcc Li, double hcp La and rhombohedral Bi.", "Another structure of this formula, one from OQMD in space group Pnma, lies 5 meV per atom below the crystal, which counts as a tie, and has nearly the same volume.", "This is the lowest state found from six collinear starts. The list's distances and energies, per La, are from rougher runs with fewer k-points, on the structure relaxed from parallel spins. With the two compared states relaxed and with the full k-points, this state lies 0.9 meV per La below parallel spins."]}, "run_times": {"relaxation_and_ground_state": ["The learned potential PET-MAD, first guess at the structure, which DFT may not use (6 atoms): 13 s on 4 vCPUs (AMD EPYC).", "r²SCAN+rVV10 single point, 8 runs (6 atoms): from 9 s (320 k-points, light settings) to 33 s (726 k-points, spin-polarised) on 4 vCPUs (Intel Xeon), summing to 2.2 min.", "r²SCAN+rVV10 single point, 3 runs (12 atoms, spin-polarised, light settings): from 10 s to 15 s (both of those: 160 k-points) on 16 vCPUs (Intel Xeon), summing to 36 s.", "r²SCAN+rVV10 relaxation, 3 runs (6 atoms): from 11 s (726 k-points, 5 steps) to 15 s (320 k-points, spin-polarised, 9 steps) on 16 vCPUs (Intel Xeon), summing to 40 s.", "r²SCAN+rVV10 single point with band energies (6 atoms, 320 k-points, bands at 128 k-points): 11 s on 4 vCPUs (Intel Xeon).", "r²SCAN+rVV10 single point with density of states (6 atoms, 144 k-points, 1,152-point k-mesh for the density of states): 12 s on 4 vCPUs (Intel Xeon).", "r²SCAN+rVV10+SOC single point with density of states (6 atoms, 144 k-points, 1,152-point k-mesh for the density of states): 11 s on 16 vCPUs (Intel Xeon).", "Together these used 34 vCPU-minutes."]}}